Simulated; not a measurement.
{"step": "CHOH* → CH* + OH*", "face": "HfSi(210)", "about": "Part of a network of reactions for the thermal atomic layer deposition of HfSi on itself. The slab was cut from the crystal at rev-vdW-DF2's lattice (a = 6.878, b = 3.778, c = 5.234 Å), and is 6.0 Å thick, with its lowest 42% of atoms held and Si outermost. In rev-vdW-DF2 it had the lowest surface energy of 39 endings of 9 low-index faces that aren't polar, each in its smallest cell, at chemical potentials midway between those of the film's equilibria with its two neighbouring solids. In rev-vdW-DF2's tests of this slab with Cl, CO and an adatom, a finer k-mesh than the energies' moved an energy of adsorption by up to 0.004 eV (0.2%), a wider cell (where the site was the same) by 0.009 eV (0.5%), and more held layers by 0.07 eV (4.1%), where the percentages are of those energies' mean size.", "method": "Plane-wave PAW DFT in our DFT code. rev-vdW-DF2 made the structures and vibrations, from starts that learned potentials proposed, and r²SCAN+rVV10, optB88-vdW and RPBE are single points on those structures. optB88-vdW is close kin to rev-vdW-DF2, so their agreement shows little, and RPBE has no dispersion, so it binds large fragments too weakly. A star marks what is adsorbed. Each fragment is alone in its cell on a clean face, where a film that grows is crowded and rough. Energies are electronic, with no zero-point energy unless they say so. The slab is Hf24Si24, with its lowest 20 atoms held, in a cell of 1.07 nm² by 22.5 Å, with a dipole correction. Its k-mesh is 2×2 shifted for structures and 3×3 for energies, which are extrapolated from a Gaussian smearing of 0.2 eV. Each energy had a search for lower electronic states. rev-vdW-DF2's also tested for a magnet, and the other methods have spin only where it found one. Wavenumbers are with the slab held still, so by the reduced mass the stretch of a bond to one of its atoms is too low, by up to about half where that atom is much the lighter. Reactants and products are each at their lowest found, and apart, from runs that aren't among those timed here. Atoms count as bonded within 1.22 times the sum of their covalent radii plus 0.1 Å, and hollows of different stacking aren't told apart.", "search": "The learned potential PET-MAD began 18 scans and 40 guesses with the bonds half made, and refined the lowest, which it also tried at 24 other places. Another learned potential climbed from 32 copies of the lowest tops. DFT tried 3 of the lowest paths, and a lower one may exist. Moves between sites and conformers are taken to be faster than the step. One calculator jumped between all these structures, which is the likely cause of any warning on its trajectory's energy.", "known_errors": ["Against 15 barriers of small molecules on Ru, Rh, Ir and NiAl, derived from measurements (three are those of functionals that match molecular beams, one of them RPBE), the mean absolute error was 0.41 eV (46% of the mean size) in rev-vdW-DF2, 0.50 (55%) in r²SCAN+rVV10, 0.35 (39%) in optB88-vdW and 0.16 (18%) in RPBE. On average rev-vdW-DF2 put the 7 from the gas 0.56 eV (77%) too low, the 5 splittings on the surface 0.29 eV (31%) too low and the 3 recombinations 0.28 eV (22%) too high. In rev-vdW-DF2, 29 differences between them of over 0.2 eV (0.87 on average) were 58% off, and 86% had the right sign. So rev-vdW-DF2 missed our pass mark (0.2 eV and 25%, with differences under 50% off and 85% right in sign). RPBE met it. Trends between faces are barely tested. No measured case had a halogen, a precursor or a large ligand, or was on Mo or a silicide.", "A random 162 steps were searched again on PET-MAD alone, about three times as hard and from another seed. In rev-vdW-DF2 its top was over 0.1 eV lower (about 14% of a typical barrier) in 24, and that much higher in 11. Only 10 of the lower ones were converged saddles that lead to the products, and those were at most 0.5 eV lower.", "As a test of the program alone, VASP made r²SCAN+rVV10 single points on the same structures for 1099 steps of smaller fragments without spin. Its barriers differed from our DFT code's by a mean 0.004 eV (0.6% of their mean size), and by at most 0.03."], "outcome": "The top is a saddle that was converged on DFT's forces, with a negative curvature along its mode. DFT relaxations from its two sides gave the structures before and after it. Those could stop at 0.05 eV/Å, so either may be a shelf and no true minimum.", "top_above_the_reactants_eV": {"rev-vdW-DF2": 0.22, "r²SCAN+rVV10": 0.25, "optB88-vdW": 0.17, "RPBE": 0.18, "range": "0.08 eV, 39% of their mean size (0.08 eV without RPBE)"}, "reaction_energy_eV": {"rev-vdW-DF2": -1.35, "r²SCAN+rVV10": -1.4, "optB88-vdW": -1.45, "RPBE": -1.47, "range": "0.12 eV, 8% of their mean size (0.10 eV without RPBE)", "signs": "agree"}, "rates": {"about": "By transition-state theory, at kT/h over the highest in free energy of the top and the two sides, with no tunnelling, diffusion or count of equivalent paths. Where two fragments meet, a constant is per site, and is to be multiplied by both coverages. The adsorbate's atoms vibrate harmonically on a rigid slab, with imaginary modes and those under 50 cm⁻¹ raised to that, which understates the entropy of what is loosely bound.", "°C": [200, 300, 400], "forward": {"rev-vdW-DF2_zero_point_change_to_the_top_eV": -0.06, "rev-vdW-DF2_prefactor_over_the_top_at_300_°C_per_s": "1.1e+13", "log10_rate_constant_per_s": {"rev-vdW-DF2": [11.3, 11.7, 11.9], "r²SCAN+rVV10": [11.0, 11.4, 11.7], "optB88-vdW": [11.8, 12.1, 12.3], "RPBE": [11.6, 11.9, 12.2], "range": [0.8, 0.7, 0.6], "range_without_RPBE": [0.8, 0.7, 0.6]}}, "backward": {"rev-vdW-DF2_zero_point_change_to_the_top_eV": 0.05, "rev-vdW-DF2_prefactor_over_the_top_at_300_°C_per_s": "1.1e+12", "log10_rate_constant_per_s": {"rev-vdW-DF2": [-5.1, -2.1, 0.0], "r²SCAN+rVV10": [-6.0, -2.9, -0.7], "optB88-vdW": [-5.6, -2.6, -0.4], "RPBE": [-6.0, -2.9, -0.7], "range": [0.9, 0.8, 0.7], "range_without_RPBE": [0.9, 0.8, 0.7]}}}, "in_rev-vdW-DF2": {"apart": {"CHOH*": "C to 2 Hf and 1 Si; O to 1 Hf", "CH*": "C to 2 Hf and 1 Si", "OH*": "O to 1 Hf"}, "along_the_path": {"before": {"eV_against_the_top_on_the_structures_mesh": -0.17, "parting_C1–O3_Å": 1.49, "bonded": "C to 2 Hf and 1 Si; O to 1 Hf"}, "top": {"eV_against_the_top_on_the_structures_mesh": 0.0, "parting_C1–O3_Å": 1.85, "bonded": "C to 2 Hf and 1 Si; O to 1 Hf"}, "after": {"eV_against_the_top_on_the_structures_mesh": -1.06, "parting_C1–O3_Å": 2.88, "bonded": "C to 2 Hf and 1 Si; O to 1 Hf"}}, "at_the_top": {"bonds_to_the_slab_Å": {"C1–Si(s)": [1.91], "C1–Hf(s)": [2.27, 2.6], "O3–Hf(s)": [2.09]}, "own_bonds_Å": {"C1–H2": 1.09, "O3–H4": 0.98}, "bader_charge_e": -1.4, "bader_charges_e": {"C1": -1.01, "H2": 0.08, "O3": -1.03, "H4": 0.56}, "work_function_eV": {"clean": 4.4, "with_it": 4.21}, "d_band_centre_of_the_bonded_atoms_when_clean_eV": 1.42, "largest_move_of_a_slab_atom_Å": 0.23, "wavenumbers_cm-1": "394i 133 200 414 461 494 536 650 796 995 3042 3639", "structure_Å": "C1 0.00 0.00 0.98; H2 0.48 0.02 1.96; O3 -1.69 -0.06 1.73; H4 -1.73 -0.96 2.11; Hf(s) 0.67 -1.21 -0.82; Hf(s) -2.28 0.14 -0.26; Si(s) 0.02 1.67 0.05"}}, "run_times": ["a search for a fragment's poses with the learned potential PET-MAD (52 atoms): 80 s on 16 vCPUs (Intel Xeon).", "a search for a step's saddles with the learned potential PET-MAD (52 atoms): 522 s on 16 vCPUs (Intel Xeon).", "rev-vdW-DF2 search for a saddle and its ends in our DFT code, with the learned potential PET-MAD choosing the steps (52 atoms): 540 s on 16 vCPUs (AMD EPYC).", "rev-vdW-DF2 relaxation of a slab in our DFT code (48 atoms): 69 s on 16 vCPUs (Intel Xeon).", "rev-vdW-DF2 single point on a slab in our DFT code, with a search for lower electronic states, 3 runs (48 to 52 atoms): 25 to 248 s each on 16 vCPUs (AMD EPYC, Intel Xeon).", "r²SCAN+rVV10 single point on a slab in our DFT code, with a search for lower electronic states, 2 runs (48 to 52 atoms): 90 to 112 s each on 16 vCPUs (AMD EPYC).", "optB88-vdW single point on a slab in our DFT code, with a search for lower electronic states, 2 runs (48 to 52 atoms): 41 to 50 s each on 16 vCPUs (AMD EPYC).", "RPBE single point on a slab in our DFT code, with a search for lower electronic states, 2 runs (48 to 52 atoms): 24 to 27 s each on 16 vCPUs (AMD EPYC).", "searches for saddles and their ends with a learned potential, and not DFT (52 atoms): 7 s on one shared H100.", "rev-vdW-DF2 force constants of an adsorbate by finite differences in our DFT code (52 atoms): 293 s on 16 vCPUs (AMD EPYC)."]}